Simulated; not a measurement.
{"formula": "Sc4SnGeN", "space_group": "Cmcm", "property": "orbital make-up of the electronic states", "method": {"name": "r²SCAN, with Löwdin's projections of the states", "program": "our DFT code", "known_error": "In our tests on 61 crystals, our DFT code and VASP agreed within 0.05 eV on a centre and 1 point on a share nine times in ten, but another choice of orbitals often changes a share by 10 to 60% of itself, and typically moves a centre by 0.1 eV, or by 0.3 for an early metal's d and 0.7 for a metal's p."}, "notes": ["Our DFT code projects the states on free atoms' orbitals, made orthogonal by Löwdin's method, and our own script averages over energy, so counts and shares are approximate.", "A shell's centre is the mean energy of the middle 80% of its filled states, over all its element's atoms, and its marks are the means around their 10% and 90% points. Its count includes its share of the bonds, so a formally empty shell has one too.", "What a shell has below the lowest energy that is counted, as in the 2s bands of N, O and F, is left out, so its count can be short.", "Energies are from the Fermi level, and states are counted down to −12 eV, or −17 for Sn 5s and Ge 4s. A shell may have gaps between its marks, so its centre is a mean and needn't be a level. Weight in a distant band can pull a mark far out, and the centre too.", "Densities of states are of both spins, and are converged to about 5%, except beside narrow peaks and in dips. Those at the Fermi level are averaged over about 0.1 eV, so beside a steep edge they take in its tail.", "The rest of the states lies in shells that aren't named, such as most elements' outer s, or in no orbital, as between the atoms. Most metals' empty p shells aren't projected on, so their neighbours' counts and shares take in part of that weight.", "The d shell of Sc is wide enough to take in part of the neighbours' states, so its weight in the filled states and at the Fermi level can be too high.", "These states are calculated without spin–orbit coupling, which would split Sn 5p."], "caution": "The crystal's structure or ground state is in some doubt; see the notes after the results.", "values": {"filled_shells": {"Sc 3d": {"electrons_per_atom": 1.7, "centre_eV": -2.57, "lower_mark_eV": -6.1, "upper_mark_eV": -0.4}, "Sn 5s": {"electrons_per_atom": 1.4, "centre_eV": -8.02, "lower_mark_eV": -8.6, "upper_mark_eV": -6.0}, "Sn 5p": {"electrons_per_atom": 3.4, "centre_eV": -2.47, "lower_mark_eV": -4.1, "upper_mark_eV": -1.4}, "Ge 4s": {"electrons_per_atom": 1.5, "centre_eV": -8.72, "lower_mark_eV": -9.2, "upper_mark_eV": -6.8}, "Ge 4p": {"electrons_per_atom": 3.5, "centre_eV": -2.4, "lower_mark_eV": -3.9, "upper_mark_eV": -1.5}, "N 2p": {"electrons_per_atom": 4.2, "centre_eV": -4.68, "lower_mark_eV": -5.5, "upper_mark_eV": -3.3}}, "states_at_the_fermi_level_per_eV_per_atom": 0.71, "mean_states_per_eV_per_atom_in_ranges_from_the_fermi_level": {"−1.5 to 0 eV": 0.23, "−0.3 to 0 eV": 0.46, "0 to 0.3 eV": 0.86, "0 to 1.5 eV": 0.95}, "shares_at_the_fermi_level_percent": {"Sc 3d": 89, "Ge 4p": 2, "Sn 5p": 2, "N 2p": 1, "the rest": 5}, "states_at_the_fermi_level_per_eV_per_atom_of_its_element": {"Sc 3d": 1.1, "Sn 5s": 0.008, "Sn 5p": 0.11, "Ge 4s": 0.008, "Ge 4p": 0.11, "N 2p": 0.046}}, "structure": {"cell": {"a": 6.085, "b": 14.637, "c": 6.089}, "sites": [["Sc", "4c", 0, 0.0869, 0.25], ["Sc", "4c", 0, 0.4051, 0.25], ["Sc", "8d", 0.25, 0.25, 0], ["Sn", "4c", 0, 0.6035, 0.25], ["Ge", "4c", 0, 0.8886, 0.25], ["N", "4c", 0, 0.2472, 0.25]], "relaxed_in": "r²SCAN", "starting_structure": "a calculated one from the Alexandria database"}, "ground_state": {"method": "r²SCAN", "program": "our DFT code", "energy_above_hull_meV_per_atom": 51, "magnetic_order": "ferromagnetic", "kind_of_order_is_decided_in_this_method": false}, "notes_on_the_results": {"notes": ["Within 1.5 eV of the Fermi level the density of states, per eV and atom and averaged over about 0.1 eV, is highest (1.58) at +1.35 eV. Within 1.5 eV of the Fermi level it is lowest (0.033) at −0.50 eV.", "The remaining notes are on the crystal's structure and ground state.", "The magnetic order is undecided, since the lowest states are too close to rank with confidence. DFT often gives a metal weak moments that the real one lacks, so this one's may not be real."]}, "run_times": {"this_property": ["Our DFT code, r²SCAN single point with density of states (14 atoms, 294 k-points, 1,584-point k-mesh for the density of states, spin-polarised): 72 s on 16 vCPUs (AMD EPYC)."]}}